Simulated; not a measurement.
{"formula": "Y3MgC", "space_group": "Pm-3m", "property": "Bader charges", "method": {"name": "r²SCAN, with Bader's analysis of the density", "program": "our DFT code", "known_error": "In our tests on over 100 crystals, our DFT code's and VASP's mean charges of an element differed by 0.01 e in the median, and by about 0.3 e at most, in perchlorates, where our DFT code's match a calculation with all the electrons."}, "notes": ["A Bader charge is not an oxidation state: in a salt it's usually smaller, and in an alloy it also counts how the atoms share the space.", "Our own script averages the atoms' charges, and gives any maximum of the density on a bond between two like atoms of a non-metal or metalloid to those atoms.", "Electrons between the atoms, as in an electride, count as an atom's unless the density has a maximum there.", "The remaining notes are on the crystal's structure and ground state.", "r²SCAN can give a metal moments that are too large, or that the real one lacks, and can choose the wrong order."], "structure": {"cell": {"a": 4.99}, "sites": [["Y", "3c", 0, 0.5, 0.5], ["Mg", "1a", 0, 0, 0], ["C", "1b", 0.5, 0.5, 0.5]], "relaxed_in": "r²SCAN", "starting_structure": "a calculated one, made by putting other elements into a structure from the Materials Project or the Crystallography Open Database and relaxing it with the learned potential PET-OMat"}, "values": {"mean_charges_e": {"Y": 1.36, "Mg": -1.59, "C": -2.49}, "mean_basin_volumes_Å3": {"Y": 20.5, "Mg": 41.0, "C": 21.9}}, "ground_state": {"method": "r²SCAN", "program": "our DFT code", "energy_above_hull_meV_per_atom": 0, "magnetic_order": "ferromagnetic"}, "run_times": {"this_property": ["Our DFT code, r²SCAN single point with Bader charges (5 atoms, 686 k-points, spin-polarised): 21 s on 4 vCPUs (AMD EPYC)."]}}